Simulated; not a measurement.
{"formula": "Sm2MoO6", "space_group": "C2/c", "property": "refractive index and optical absorption", "method": {"name": "r²SCAN by independent particles, moved to HSE06's gap, without excitons, local fields, phonons or spin–orbit coupling", "program": "our DFT code"}, "notes": ["The 4f electrons of Sm are held in the core, so every transition from or to them is missing, and the real crystal can absorb light below these onsets.", "The onsets share the error of HSE06's gap. In our tests on 25 oxides of early transition metals to which it gave 2 to 4 eV, HSE06 missed the measured gap, mostly an edge of absorption, by 0.4 eV on average, and was usually too wide.", "Coordinates of k are in the reciprocal axes of the conventional cell.", "The remaining notes are on the crystal's structure and ground state.", "Sm is calculated as trivalent, with its 4f electrons held in the core, so their moment and levels are left out. Its PAW file is pslibrary's, regenerated with an added f projector that was set by agreement with VASP.", "Sm's empty 4f level may really lie below the conduction band, and narrow the gap.", "The gap in r²SCAN is usually too narrow, unless a real 4f level lies inside it."], "structure": {"cell": {"a": 16.617, "b": 11.277, "c": 5.465, "beta": 108.17}, "sites": [["Sm", "4e", 0, 0.1098, 0.25], ["Sm", "4e", 0, 0.6336, 0.25], ["Sm", "8f", 0.1703, 0.1167, 0.8813], ["Mo", "8f", 0.1537, 0.3577, 0.4392], ["O", "8f", 0.0742, 0.2379, 0.5849], ["O", "8f", 0.0808, 0.4659, 0.4824], ["O", "8f", 0.0923, 0.017, 0.0795], ["O", "8f", 0.1063, 0.2796, 0.1388], ["O", "8f", 0.2276, 0.2981, 0.7337], ["O", "8f", 0.2325, 0.4457, 0.3618]], "relaxed_in": "r²SCAN", "starting_structure": "a calculated one from the Materials Project"}, "values": {"refractive_index_at_long_wavelengths": 2.13, "electronic_permittivity": 4.54, "refractive_index_at_589_nm": 2.19, "refractive_index_at_589_nm_by_polarisation": {"along b": 2.14, "along c": 2.19, "perpendicular to the bc plane": 2.24}, "birefringence_at_long_wavelengths": 0.094, "birefringence_at_589_nm": 0.108, "abbe_number": 25, "onset_of_direct_absorption_at_1_per_μm_eV": 3.97, "onset_above_band_gap_eV": 0.52, "onset_of_direct_absorption_at_10_per_μm_eV": 4.38, "direct_absorption_at_589_nm_per_μm": 0, "efficiency_of_an_ideal_solar_cell_0.5_μm_thick_by_direct_absorption_percent": 0.2}, "ground_state": {"method": "r²SCAN", "program": "our DFT code", "energy_above_hull_meV_per_atom": 0, "magnetic_order_without_4f_moments": "none"}, "notes_on_the_results": {"notes": ["Every transition is moved up by 1.02 eV, which makes the least direct gap 3.48 eV, as in HSE06. The band gap in HSE06 is 3.44 eV, and without phonons nothing is absorbed between the two.", "The transition across r²SCAN's least direct gap, at the zone-boundary point k = (1, 0, 0), is forbidden or nearly so: its Kane energy 2|p|²/m is under 0.01 eV. The first transition at that point whose mean Kane energy is 1 eV or more lies 1.86 eV higher.", "Direct absorption that is under 1 per μm, but can still matter in a thick piece, begins at the least direct gap of 3.48 eV.", "The polarisations' onsets lie close together: their spread, from where one reaches 1 per μm to where all do, is 0.06 eV.", "Up to 10 eV, the mean ε₂, smoothed by 0.1 eV, has peaks of 3.7 at 5.5 eV and 6.1 at 8.7 eV."], "on_the_method": {"known_error": "We have no test with 4f electrons held in the core, and in our tests on 54 other crystals with direct gaps over 1.2 eV, it missed the refractive index measured below the gap by 3% on average."}}, "run_times": {"this_property": ["Our DFT code, HSE06 single point with band energies (36 atoms, 24 k-points, bands at 4 k-points): 4.7 min on 32 vCPUs (AMD EPYC).", "Our DFT code, r²SCAN single point with independent-particle optics, 2 runs (36 atoms, 40 k-points): 24 s (1 k-point for the optics, 111 empty bands) and 7.3 min (165 empty bands, k·p interpolation between the k-points) on 16 vCPUs (AMD EPYC).", "Together these used 4.5 vCPU-hours."]}}